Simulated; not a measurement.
{"formula": "YNi12B6", "space_group": "R-3m", "property": "dilute substitutional solute", "of": {"solute": "Co"}, "method": {"name": "r²SCAN supercell, relaxed in a fixed cell and corrected for its strain", "program": "dft", "known_error": "In pure non-magnetic metals, plain r²SCAN missed 22 measured heats of solution by 0.13 eV on average and up to 0.5, 32 changes of volume by 0.6 Å³ and up to 3.8, with transition metals' the worst, and 18 bindings with a vacancy by 0.07 eV and up to 0.2, and all three heats at saturation were 0.3 to 0.7 eV too high; no compound was checked."}, "notes": ["One atom of Co took the place of one of Ni or B or Y in a supercell of 76 atoms that repeats every 9.4 Å, and the atoms were relaxed in the fixed cell. Each of four unlike sites was calculated.", "An element's sites are numbered in the order in which the structure lists them."], "caution": "Some of these results are doubtful; see the notes after them.", "values": {"replaces": "Ni", "site": ["Ni", "18g", 0.3695, 0, 0.5], "heat_of_solution_from_its_element_eV": -0.06, "chemical_potential_of_the_replaced_atom_for_that_heat_from_its_element_eV": -0.29, "heat_of_solution_at_saturation_eV": 0.03, "change_of_volume_Å3_per_solute_atom": -0.2}, "structure": {"cell": {"a": 9.417, "c": 7.316}, "sites": [["Y", "3a", 0, 0, 0], ["Ni", "18g", 0.3695, 0, 0.5], ["Ni", "18h", 0.0889, 0.9111, 0.365], ["B", "18h", 0.1451, 0.8549, 0.6199]], "relaxed_in": "r²SCAN", "starting_structure": "a calculated one from the Materials Project"}, "ground_state": {"method": "r²SCAN", "program": "dft", "energy_above_hull_meV_per_atom": 0, "magnetic_order": "none"}, "notes_on_the_results": {"notes": ["Its heat of solution on Ni1 is −0.06 eV, counted from ferromagnetic fcc Co (space group Fm-3m, lower in r²SCAN than its usual form), so dissolving it gives off heat. That is for the growth of the host that favours the solute most, with a chemical potential, counted from the element at 0 K, of −0.29 eV for Ni, in equilibrium with solid Ni₂B from the Materials Project and solid YNiB₄ from the Materials Project. The heat would be 0.06 eV on Ni2, 1.97 eV on B and 2.45 eV on Y, in the growth that favours each. So those differences needn't be site preferences. The Co prefers the site of Ni1 to that of Y by 2.51 eV where the host is grown poorest in Ni, the site of Ni1 to that of B by 1.74 eV where it is poorest in B, and the site of Ni1 to that of B by 2.12 eV where it is poorest in Y. At saturation the heat on Ni1 is 0.03 eV, with chemical potentials, counted from the elements at 0 K, of 0.00 eV for Co and −0.20 eV for Ni, in equilibrium with elemental Co, solid CoB from the Materials Project and solid YCo₄B₄ (structure by analogy). That heat depends on how stable solid YCo₄B₄ really is, for which only a predicted structure was used. The higher the heat at saturation, the less dissolves. r²SCAN puts the magnetic metal Co too low in energy beside many of its compounds, so a heat that is counted from it may be some tenths of an eV too high, above all where the solute loses its moment.", "With the Co on Ni1, relaxing moves the nearest atoms: 4 B by 0.04 Å inwards. The Co stays on the site, and as nearest neighbours has 4 B at 2.00 Å. By the cell's stress and the host's bulk modulus, each atom of Co would hardly change the crystal's volume, by −0.2 Å³. The Co has next to no moment.", "On Ni2 the Co would change the volume by +0.3 Å³, has a moment of 1.21 μB, and has 3 B at 2.06 Å and 4 Ni at 2.45 to 2.48 Å. On B it would change the volume by +7.8 Å³, has a moment of 1.92 μB, and has 8 Ni at 2.21 to 2.45 Å. On Y it would change the volume by −2.1 Å³, ends 0.92 Å off the site, has a moment of 1.92 μB, and has 2 B at 2.28 Å and 3 Ni at 2.49 to 2.73 Å.", "No site between the atoms was calculated. Each cell was relaxed again after the Co had been pushed 0.3 Å off its place, so that no symmetry could hold it. That lowered the cell's energy by 0.32 eV for the lone Co on Y, and the results above are for that form. A lower form may still have been missed. Zero-point motion and the entropy of vibrations are left out."]}, "run_times": {"this_property": ["Choice of a supercell: 1 s on 16 vCPUs (AMD EPYC).", "r²SCAN single point, 13 runs: from 10 s (19 atoms, 800 k-points) to 14 min (76 atoms, 200 k-points, spin-polarised) on 16 vCPUs (AMD EPYC), summing to 45 min.", "r²SCAN relaxation in a fixed cell, 18 runs (76 atoms, 25 k-points): from 20 s (5 steps) to 15 min (spin-polarised, 10 steps) on 16 vCPUs, summing to 45 min.", "Together these used 24 vCPU-hours.", "Its runs, timed or not, include those on the perfect crystal, but not any shared ones behind its elements' energies and its competing phases."]}}